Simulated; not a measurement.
{"formula": "Li2HfTiRh2Ge2", "space_group": "P-4m2", "property": "band gap", "method": {"name": "HSE06, without phonons or spin–orbit coupling, but for the values that name the coupling", "program": "dft", "known_error": "In our tests on 13 compounds of Ru, Rh or Os without moments, to which it gave under 2.3 eV, HSE06's gap was always wider than the measured one, by 0.35 eV on average."}, "notes": ["HSE06's band edges were sought on its k-mesh, at points where the ground state's bands lie at or near their edges, and where its own levels pointed to a narrower gap. So a place that symmetry doesn't fix is usually taken from those bands, and is only rough.", "The change that spin–orbit coupling makes to the gap is from HSE06 made self-consistent with it.", "Coordinates of k are in the reciprocal axes of the conventional cell."], "structure": {"cell": {"a": 4.311, "c": 6.123}, "sites": [["Li", "2g", 0, 0.5, 0.2648], ["Hf", "1a", 0, 0, 0], ["Ti", "1c", 0.5, 0.5, 0.5], ["Rh", "2g", 0, 0.5, 0.7417], ["Ge", "1b", 0.5, 0.5, 0], ["Ge", "1d", 0, 0, 0.5]], "relaxed_in": "r²SCAN", "starting_structure": "a calculated one from the Open Quantum Materials Database"}, "values": {"band_gap_eV": 1.86, "gap_type": "indirect", "valence_top_at": "R", "conduction_bottom_at": "M", "least_direct_gap_eV": 2.11, "least_direct_gap_at": "near k = (0.29, 0, 0)", "band_gap_with_spin_orbit_eV": 1.86, "least_direct_gap_with_spin_orbit_eV": 2.03}, "ground_state": {"method": "r²SCAN", "program": "dft", "energy_above_hull_meV_per_atom": 0, "band_gap_eV": 1.32, "band_gap_with_spin_orbit_eV": 1.33, "magnetic_order": "none"}, "run_times": {"this_property": ["HSE06 single point with band energies, 2 runs (8 atoms): 11 s (32 k-points, bands at 1 k-point) and 29 s (245 k-points, bands at 6 k-points) on 16 vCPUs (Intel Xeon).", "HSE06+SOC single point with band energies (8 atoms, 32 k-points, bands at 1 k-point): 28 s on 16 vCPUs (AMD EPYC).", "Together these used 18 vCPU-minutes."]}}